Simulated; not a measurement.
{"formula": "HgZnO2", "space_group": "R-3m", "property": "Bader charges", "method": {"name": "r²SCAN, with Bader's analysis of the density", "program": "our DFT code", "known_error": "In our tests on over 100 crystals, our DFT code's and VASP's mean charges of an element differed by 0.01 e in the median, and by about 0.3 e at most, in perchlorates, where our DFT code's match a calculation with all the electrons."}, "notes": ["A Bader charge is not an oxidation state: in a salt it's usually smaller, and in an alloy it also counts how the atoms share the space.", "Our own script averages the atoms' charges, and gives any maximum of the density on a bond between two like atoms of a non-metal or metalloid to those atoms.", "The values leave out spin–orbit coupling.", "The remaining notes are on the crystal's structure and ground state.", "The gap of an oxide of Zn, Cd, In or tetravalent Sn in r²SCAN is often half the real one."], "structure": {"cell": {"a": 3.207, "c": 18.123}, "sites": [["Hg", "3a", 0, 0, 0], ["Zn", "3b", 0, 0, 0.5], ["O", "6c", 0, 0, 0.1095]], "relaxed_in": "r²SCAN", "starting_structure": "a calculated one from the Alexandria database"}, "values": {"mean_charges_e": {"Hg": 0.8, "Zn": 1.39, "O": -1.09}, "mean_basin_volumes_Å3": {"Hg": 20.3, "Zn": 9.0, "O": 12.3}}, "ground_state": {"method": "r²SCAN", "program": "our DFT code", "energy_above_hull_meV_per_atom": 58, "magnetic_order": "none"}, "run_times": {"this_property": ["Our DFT code, r²SCAN single point with Bader charges (4 atoms, 722 k-points): 4 s on 4 vCPUs (AMD EPYC)."]}}